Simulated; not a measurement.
{"formula": "MoRh4Pt7", "space_group": "P-1", "property": "relaxed structure and formation energy", "method": {"name": "r²SCAN", "program": "dft", "known_error": "On alloys and other crystals with few anions or none in our tests, it missed measured formation enthalpies by 0.05 eV per atom and volumes by 1.5% on average. Its competing phases and elements may have used any of our builds. Put on one zero, their energies agreed within 0.13 meV per atom in nine of ten, but about one magnetic run in fifty ended in another state."}, "notes": ["A learned potential took the relaxation's first steps, and DFT finished it. No distortion of lower symmetry was looked for, except any that an order of spins or orbitals brings, so the crystal may be unstable against one.", "The values with spin–orbit coupling rest on a further run, with no atom moved. All the others leave it out.", "The hull is built from a list of measured and predicted phases of these elements, in the same method. Most of those were relaxed by a learned potential and then loosely by DFT, which in a few left the potential's cell as it was.", "In our tests the cohesive energies of 22 transition metals missed by 0.4 eV per atom on average, and a compound carries its elements' errors in proportion.", "The states at the Fermi level are averaged over about 0.1 eV.", "A label such as Rh1 counts that element's sites, in the structure's order.", "The formation energy is relative to bcc Mo, fcc Rh and fcc Pt.", "Our list of phases has no other structure of this formula, so none was compared."], "structure": {"cell": {"a": 4.777, "b": 5.493, "c": 7.276, "alpha": 100.92, "beta": 108.99, "gamma": 90.03}, "sites": [["Mo", "1a", 0, 0, 0], ["Rh", "2i", 0.1685, 0.4137, 0.6626], ["Rh", "2i", 0.3333, 0.8341, 0.3288], ["Pt", "1c", 0, 0.5, 0], ["Pt", "2i", 0.1602, 0.9178, 0.6662], ["Pt", "2i", 0.3271, 0.3319, 0.3287], ["Pt", "2i", 0.4992, 0.7527, 1]], "relaxed_in": "r²SCAN", "before_relaxation": {"source": "a calculated one from the Alexandria database", "space_group": "P-1", "cell": {"a": 4.814, "b": 5.548, "c": 7.339, "alpha": 101.01, "beta": 108.99, "gamma": 90.01}, "sites": [["Mo", "1a", 0, 0, 0], ["Rh", "2i", 0.1676, 0.414, 0.6626], ["Rh", "2i", 0.333, 0.8342, 0.3292], ["Pt", "1c", 0, 0.5, 0], ["Pt", "2i", 0.1608, 0.9182, 0.6665], ["Pt", "2i", 0.3272, 0.3317, 0.3289], ["Pt", "2i", 0.499, 0.7525, 0.9999]]}}, "values": {"formation_energy_eV_per_atom": -0.128, "energy_above_hull_meV_per_atom": 43, "cohesive_energy_eV_per_atom": 5.72, "band_gap_eV": 0.0, "states_at_fermi_level_per_eV_per_atom": 1.28, "unenhanced_sommerfeld_coefficient_mJ_per_K2_per_mol_of_atoms": 3.02, "density_g_per_cm3": 17.59, "volume_Å3_per_atom": 14.74, "magnetic_order": "none", "formation_energy_with_spin_orbit_eV_per_atom": -0.127, "band_gap_with_spin_orbit_eV": 0.0, "states_at_fermi_level_with_spin_orbit_per_eV_per_atom": 1.26, "dimensions_of_bonding": 3, "is_polar": false, "nearest_neighbours_Å": {"Mo–Pt": 2.72, "Pt–Pt": 2.72, "Rh–Pt": 2.72}, "neighbours": {"Mo": "10 Pt at 2.72 to 2.75 Å and 2 Rh at 2.73 Å [cuboctahedron]", "Rh1": "9 Pt at 2.72 to 2.78 Å and 3 Rh (2 at 2.73 and 1 at 2.78 Å) [cuboctahedron]", "Rh2": "8 Pt at 2.72 to 2.81 Å, 1 Mo at 2.73 Å and 3 Rh (1 at 2.73, 1 at 2.78 and 1 at 2.79 Å) [cuboctahedron]", "Pt1": "6 Pt (2 at 2.72, 2 at 2.76 and 2 at 2.77 Å), 4 Rh (2 at 2.73 and 2 at 2.78 Å) and 2 Mo at 2.75 Å [cuboctahedron]", "Pt2 and Pt3": "5 Pt at 2.72 to 2.81 Å, 6 Rh at 2.72 to 2.81 Å and 1 Mo at 2.72 to 2.73 Å [cuboctahedron]", "Pt4": "3 Rh (1 at 2.72, 1 at 2.77 and 1 at 2.78 Å), 7 Pt at 2.72 to 2.78 Å and 2 Mo at 2.74 and 2.75 Å [cuboctahedron]"}, "lowest_mixture_of_other_formulas": [{"formula": "MoRh2Pt6", "space_group": "P4_2/mnm", "share_of_atoms": 0.75, "formation_energy_eV_per_atom": -0.221, "structure_is_by_analogy": true}, {"formula": "Rh3Pt", "space_group": "I4/mmm", "share_of_atoms": 0.167, "formation_energy_eV_per_atom": -0.023, "structure_is_from": "the Materials Project"}, {"formula": "RhPt", "space_group": "I4_1/amd", "share_of_atoms": 0.083, "formation_energy_eV_per_atom": -0.029, "structure_is_from": "Alexandria"}], "energy_above_that_mixture_meV_per_atom": 43}, "notes_on_the_results": {"notes": ["No lower state came from starting with parallel or opposed spins."]}, "run_times": {"relaxation_and_ground_state": ["The learned potential PET-MAD, first guess at the structure, which DFT may not use (12 atoms): 12 s on 4 vCPUs (Intel Xeon).", "r²SCAN single point (12 atoms, 60 k-points, spin-polarised): 25 s on 4 vCPUs (AMD EPYC).", "r²SCAN single point, 21 runs: from 9 s (12 atoms, 280 k-points, light settings) to 1.9 min (24 atoms, 140 k-points, spin-polarised, light settings) on 16 vCPUs, summing to 12 min.", "r²SCAN relaxation (12 atoms, 240 k-points, 4 steps): 20 s on 16 vCPUs (AMD EPYC).", "r²SCAN single point with band energies (12 atoms, 280 k-points, bands at 580 k-points): 40 s on 16 vCPUs (Intel Xeon).", "r²SCAN single point with density of states (12 atoms, 120 k-points, 960-point k-mesh for the density of states): 20 s on 16 vCPUs (AMD EPYC).", "r²SCAN+SOC single point with density of states (12 atoms, 120 k-points, 960-point k-mesh for the density of states): 80 s on 16 vCPUs (AMD EPYC).", "Together these used 4.1 vCPU-hours."]}}